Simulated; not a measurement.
{"formula": "YCo9Si4", "space_group": "I4/mcm", "property": "magnetic moments under pressure", "method": {"name": "r²SCAN, from cells of slightly less and more volume with the shape and atoms relaxed, at 0 K", "program": "dft", "known_error": "In our tests of r²SCAN on three strongly magnetic metals, the net moment's fall with pressure was within 12% of the measured one in two of them, but three times too small in YFe₂, and in 29 crystals whose d ln m/d ln V was 1 or more, another meta-GGA found no magnetic order in half, and typically differed by a factor of two in the rest."}, "notes": ["The remaining notes are on the crystal's structure and ground state.", "r²SCAN puts the magnetic metals Cr, Fe and Co too low in energy beside many of their compounds, so one that has been made can seem unstable, most of all where that element is among its competing phases.", "r²SCAN can give a metal moments that are too large, or that the real one lacks, and can choose the wrong order."], "caution": "Some of these results are doubtful; see the notes after them.", "structure": {"cell": {"a": 7.645, "c": 11.542}, "sites": [["Y", "4a", 0, 0, 0.25], ["Co", "4d", 0, 0.5, 0], ["Co", "16k", 0.0685, 0.196, 0], ["Co", "16l", 0.1297, 0.6297, 0.3194], ["Si", "16l", 0.1672, 0.6672, 0.1247]], "relaxed_in": "r²SCAN", "starting_structure": "a calculated one from the Materials Project"}, "values": {"log_moment_slope_with_log_volume": 0.86, "hydrostatic_bulk_modulus_GPa": 199}, "ground_state": {"method": "r²SCAN", "program": "dft", "energy_above_hull_meV_per_atom": 9, "magnetic_order": "ferromagnetic"}, "notes_on_the_results": {"notes": ["With 2% less and more volume (steps of 0.02 in ln V), and the shape and atoms relaxed, in the same magnetic order, the pressure changes by +4.18 and −3.79 GPa, which is a bulk modulus of 199 GPa. Each 1% of volume changes a by 0.31% and c by 0.38%.", "The integral of the spin density's size, which is 0.90 μB per atom, changes by −1.67% when squeezed and by +1.77% when stretched, so d ln m/d ln V is 0.86. The net moment changes by −0.086 and +0.103 μB per formula unit.", "Its elastic constants didn't settle whether the structure is mechanically stable, and these results are for it with its symmetry kept."]}, "run_times": {"this_property": ["r²SCAN relaxation in a fixed cell, 5 runs (28 atoms, 7×7×7 k-mesh, spin-polarised): from 65 s (2 steps) to 98 s (4 steps) on 16 vCPUs (AMD EPYC), summing to 6.1 min."]}}